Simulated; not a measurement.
{"formula": "KSeH", "space_group": "R3m", "property": "band gap", "method": {"name": "HSE06, without phonons or spin–orbit coupling, but for the values that name the coupling", "program": "dft", "known_error": "In our tests on 150 semiconductors to which it gave 1 to 4 eV, HSE06 missed the measured gap by 0.3 eV on average, and was up to about 1 eV too narrow in ionic ones."}, "notes": ["The change that spin–orbit coupling makes to the gap is from HSE06 made self-consistent with it.", "In our tests on 16 gaps under 4 eV, HSE06 with the coupling was 0.2 eV narrower than measured on average, and it can be 1 eV narrower in an ionic crystal."], "structure": {"cell": {"a": 5.098, "c": 9.946}, "sites": [["K", "3a", 0, 0, 0], ["H", "3a", 0, 0, 0.3542], ["Se", "3a", 0, 0, 0.5022]], "relaxed_in": "r²SCAN+rVV10", "starting_structure": "a calculated one, made by putting other elements into a structure from the Materials Project or the Crystallography Open Database and relaxing it with the learned potential PET-OMat"}, "values": {"band_gap_eV": 3.79, "gap_type": "direct", "valence_top_at": "Γ", "conduction_bottom_at": "Γ", "least_direct_gap_eV": 3.79, "band_gap_with_spin_orbit_eV": 3.65, "least_direct_gap_with_spin_orbit_eV": 3.65}, "ground_state": {"method": "r²SCAN+rVV10", "program": "dft", "energy_above_hull_meV_per_atom": 0, "band_gap_eV": 3.24, "magnetic_order": "none"}, "run_times": {"this_property": ["HSE06 single point with band energies (3 atoms, 80 k-points, bands at 1 k-point): 6 s on 16 vCPUs (AMD EPYC).", "r²SCAN+SOC single point with band energies (3 atoms, 80 k-points, with a search for the band edges over many further k-points): 6 s on 4 vCPUs (AMD EPYC).", "HSE06+SOC single point (3 atoms, 80 k-points): 8 s on 16 vCPUs (AMD EPYC).", "r²SCAN single point, 2 runs (3 atoms): 4 s (5×5×5 k-mesh) and 5 s (676 k-points) on 4 vCPUs (AMD EPYC).", "r²SCAN single point with band energies, 2 runs (3 atoms, 5×5×5 k-mesh): 4 s (bands at 3 k-points) and 5 s (bands at 80 k-points) on 4 vCPUs (AMD EPYC).", "Together these used 5.3 vCPU-minutes."]}}